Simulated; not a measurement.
{"formula": "ScMgPd14", "space_group": "P4/mmm", "property": "relaxed structure and formation energy", "method": {"name": "r²SCAN", "program": "dft", "known_error": "On alloys and other crystals with few anions or none in our tests, it missed measured formation enthalpies by 0.05 eV per atom and volumes by 1.5% on average. Its competing phases and elements may have used any of our builds. Put on one zero, their energies agreed within 0.13 meV per atom in nine of ten, but about one magnetic run in fifty ended in another state."}, "notes": ["A learned potential took the relaxation's first steps, and DFT finished it. No distortion of lower symmetry was looked for, except any that an order of spins or orbitals brings, so the crystal may be unstable against one.", "The hull is built from a list of measured and predicted phases of these elements, in the same method. Most of those were relaxed by a learned potential and then loosely by DFT, which in a few left the potential's cell as it was.", "In our tests the cohesive energies of 22 transition metals missed by 0.4 eV per atom on average, and a compound carries its elements' errors in proportion.", "The states at the Fermi level are averaged over about 0.1 eV.", "A label such as Pd1 counts that element's sites, in the structure's order.", "The formation energy is relative to hcp Sc (ferromagnetic in r²SCAN, unlike the real metal; the moments lower that metal by about 40 meV per Sc atom), hcp Mg and fcc Pd (ferromagnetic in r²SCAN, unlike the real metal; the moments lower that metal by about 10 meV per Pd atom).", "Our list of phases has no other structure of this formula, so none was compared."], "values": {"formation_energy_eV_per_atom": -0.346, "energy_above_hull_meV_per_atom": 18, "cohesive_energy_eV_per_atom": 4.29, "band_gap_eV": 0.0, "states_at_fermi_level_per_eV_per_atom": 1.05, "unenhanced_sommerfeld_coefficient_mJ_per_K2_per_mol_of_atoms": 2.47, "density_g_per_cm3": 10.66, "volume_Å3_per_atom": 15.17, "magnetic_order": "none", "dimensions_of_bonding": 3, "is_polar": false, "nearest_neighbours_Å": {"Mg–Pd": 2.77, "Pd–Pd": 2.77, "Sc–Pd": 2.77}, "neighbours": {"Sc": "12 Pd (4 at 2.77 and 8 at 2.78 Å) [cuboctahedron]", "Mg": "12 Pd (4 at 2.77 and 8 at 2.78 Å) [cuboctahedron]", "Pd1, Pd2 and Pd3": "12 Pd at 2.77 to 2.79 Å [cuboctahedron]", "Pd4": "2 Sc at 2.77 Å, 2 Mg at 2.77 Å and 8 Pd at 2.78 Å [cuboctahedron]", "Pd5": "10 Pd (2 at 2.77, 5 at 2.78 and 3 at 2.79 Å), 1 Sc at 2.78 Å and 1 Mg at 2.78 Å [cuboctahedron]"}, "shortest_distances_of_other_pairs_Å": {"Sc–Mg": 3.92}, "lowest_mixture_of_other_formulas": [{"formula": "MgPd7", "space_group": "Fm-3m", "share_of_atoms": 0.5, "formation_energy_eV_per_atom": -0.263, "structure_is_by_analogy": true}, {"formula": "ScPd8", "space_group": "I4/mmm", "share_of_atoms": 0.375, "formation_energy_eV_per_atom": -0.417, "structure_is_from": "Alexandria"}, {"formula": "ScPd5", "space_group": "Cmmm", "share_of_atoms": 0.125, "formation_energy_eV_per_atom": -0.607, "structure_is_from": "OQMD"}], "energy_above_that_mixture_meV_per_atom": 18}, "structure": {"cell": {"a": 5.548, "c": 7.887}, "sites": [["Sc", "1a", 0, 0, 0], ["Mg", "1c", 0.5, 0.5, 0], ["Pd", "1b", 0, 0, 0.5], ["Pd", "1d", 0.5, 0.5, 0.5], ["Pd", "2e", 0, 0.5, 0.5], ["Pd", "2f", 0, 0.5, 0], ["Pd", "8r", 0.2498, 0.2498, 0.2493]], "relaxed_in": "r²SCAN", "before_relaxation": {"source": "a calculated one from the Alexandria database", "space_group": "P4/mmm", "cell": {"a": 5.615, "c": 7.927}, "sites": [["Sc", "1a", 0, 0, 0], ["Mg", "1c", 0.5, 0.5, 0], ["Pd", "1b", 0, 0, 0.5], ["Pd", "1d", 0.5, 0.5, 0.5], ["Pd", "2e", 0, 0.5, 0.5], ["Pd", "2f", 0, 0.5, 0], ["Pd", "8r", 0.2499, 0.2499, 0.2494]]}}, "notes_on_the_results": {"notes": ["No lower state came from starting with parallel or opposed spins. The first, coarse run had moments, which died in the relaxation."]}, "run_times": {"relaxation_and_ground_state": ["The learned potential PET-MAD, first guess at the structure, which DFT may not use (16 atoms): 8 s on 4 vCPUs (AMD EPYC).", "r²SCAN single point, 16 runs (16 atoms): from 25 s (150 k-points, light settings) to 81 s (150 k-points, spin-polarised, light settings) on 4 vCPUs (Intel Xeon), summing to 12 min.", "r²SCAN single point, 5 runs (16 atoms): from 16 s to 56 s (both of those: 150 k-points, spin-polarised, light settings) on 16 vCPUs (Intel Xeon), summing to 2.3 min.", "r²SCAN relaxation, 2 runs (16 atoms, 150 k-points, spin-polarised, 4 steps): 20 to 35 s each on 16 vCPUs (Intel Xeon).", "r²SCAN single point with band energies (16 atoms, 245 k-points, bands at 100 k-points): 20 s on 16 vCPUs (Intel Xeon).", "Together these used 1.8 vCPU-hours."]}}